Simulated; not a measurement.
{"formula": "Ca4GeP4", "space_group": "P4_2/nmc", "property": "Seebeck coefficient against doping and temperature", "of": {"carriers": "electrons"}, "method": {"name": "Boltzmann equation at a constant relaxation time, on HSE06's bands with spin–orbit coupling, as our own script fitted them to its levels and r²SCAN's", "program": "The DFT code and BoltzTraP2 26.3.1", "known_error": "In our tests on 16 doped crystals with gaps under 1 eV in r²SCAN, it missed 66 measured coefficients by 20 μV/K in the median, and nine in ten by under 70. Our checks add no k-points between the lines that a note describes, so a value can occasionally be off by several times what they show, above all where many bands cross near an edge, as in a supercell."}, "notes": ["Each mass is that of one parabolic band with as many electrons and the same conductivity or Seebeck coefficient. Those are of the electrons alone, and count the undoped crystal's own among them.", "The values without an axis are for grains of all orientations side by side.", "While one sign of carrier conducts, the coefficient depends on how the relaxation time changes with energy, and not on its length. The second set of values has scattering in proportion to the density of states, which in doped crystals missed measurements by more, nearly always falling short, and sometimes had the wrong sign.", "The highest power factor is sought among the dopings of 10¹⁷ to 10²¹ per cm³ that give the coefficient the carriers' own sign, and leave the Fermi level within 0.5 eV of the gap.", "Doping only moves the Fermi level in the static crystal's bands, which is crude at 10²¹ per cm³. Phonon drag and polarons are left out, and whether the crystal can be so doped or so heated isn't calculated."], "caution": "Some of these results are doubtful; see the notes after them.", "structure": {"origin_choice": 2, "cell": {"a": 8.295, "c": 6.191}, "sites": [["Ca", "8g", 0.25, 0.0184, 0.5696], ["Ge", "2a", 0.75, 0.25, 0.75], ["P", "8g", 0.25, 0.517, 0.0369]], "relaxed_in": "r²SCAN", "starting_structure": "a calculated one from the Alexandria database"}, "values": {"net_doping_per_cm3": [1e+18, 1e+19, 1e+20, 1e+21], "seebeck_coefficient_microvolt_per_K": {"300 K": [-408, -217, -69, null], "600 K": [-496, -301, -126, null], "900 K": [-375, -350, -169, null]}, "seebeck_coefficient_with_scattering_by_density_of_states_microvolt_per_K": {"300 K": [-365, -177, -45, null], "600 K": [-451, -256, -89, null], "900 K": [-450, -304, -125, null]}, "seebeck_coefficient_by_axis_microvolt_per_K": {"a": {"300 K": [-407, -216, -68, null], "600 K": [-495, -300, -124, null], "900 K": [-367, -348, -167, null]}, "c": {"300 K": [-412, -220, -73, null], "600 K": [-502, -307, -132, null], "900 K": [-404, -357, -175, null]}}, "conductivity_over_relaxation_time_1e18_per_ohm_m_s": {"300 K": [0.057, 0.56, 5.4, null], "600 K": [0.055, 0.55, 5.3, null], "900 K": [0.085, 0.54, 5.2, null]}, "conductivity_over_relaxation_time_by_axis_1e18_per_ohm_m_s": {"a": {"300 K": [0.068, 0.68, 6.4, null], "600 K": [0.066, 0.65, 6.2, null], "900 K": [0.1, 0.63, 6.1, null]}, "c": {"300 K": [0.034, 0.34, 3.5, null], "600 K": [0.034, 0.34, 3.4, null], "900 K": [0.053, 0.35, 3.4, null]}}, "undoped_seebeck_coefficient_microvolt_per_K": {"600 K": -234, "900 K": -177}, "undoped_seebeck_coefficient_with_scattering_by_density_of_states_microvolt_per_K": {"600 K": -629, "900 K": -451}, "undoped_seebeck_coefficient_by_axis_microvolt_per_K": {"a": {"600 K": -211, "900 K": -164}, "c": {"600 K": -332, "900 K": -232}}, "undoped_conductivity_over_relaxation_time_1e18_per_ohm_m_s": {"600 K": 0.0024, "900 K": 0.058}, "undoped_conductivity_over_relaxation_time_by_axis_1e18_per_ohm_m_s": {"a": {"600 K": 0.0029, "900 K": 0.069}, "c": {"600 K": 0.0014, "900 K": 0.035}}, "undoped_carriers_of_each_sign_per_cm3": {"600 K": 3e+16, "900 K": 7.6e+17}, "fermi_level_above_the_conduction_band_bottom_eV": {"300 K": [-0.06, 0.01, 0.15, null], "600 K": [-0.17, -0.04, 0.13, null], "900 K": [-0.28, -0.12, 0.1, null]}, "conductivity_mass_in_electron_masses": {"300 K": [0.5, 0.5, 0.52, null], "600 K": [0.51, 0.51, 0.53, null], "900 K": [0.53, 0.53, 0.54, null]}, "seebeck_mass_in_electron_masses": {"300 K": [0.52, 0.51, 0.51, null], "600 K": [0.51, 0.51, 0.52, null], "900 K": [0.52, 0.52, 0.52, null]}, "highest_power_factor_over_relaxation_time_1e10_W_per_m_K2_s": {"300 K": 3.1, "600 K": 8.5, "900 K": 15}, "doping_at_that_power_factor_per_cm3": {"300 K": 3e+19, "600 K": 9e+19, "900 K": 2e+20}, "seebeck_coefficient_at_that_power_factor_microvolt_per_K": {"300 K": -135, "600 K": -133, "900 K": -137}, "gap_of_these_bands_eV": 0.79}, "ground_state": {"method": "r²SCAN", "program": "dft", "energy_above_hull_meV_per_atom": 26, "magnetic_order": "none"}, "notes_on_the_results": {"notes": ["The bands are r²SCAN's, corrected by a fit to HSE06's own levels at 35 k-points. Near the edges the fit misses a point that is left out of it by about 6 meV, on average.", "The bands have a gap of 0.79 eV, against a gap of 0.41 eV in r²SCAN with spin–orbit coupling. HSE06 was made self-consistent on a thin k-mesh, which can widen a narrow gap by about 0.05 eV.", "Within 0.3 eV of their bottom, the conduction bands have minima at Γ (one valley).", "The sums count the calculated bands' states within 1.2 eV of the band edges, with BoltzTraP2's limit on the Fermi function's argument (fd._FD_XMAX) set to 60. For the second set, our script finds the mean squared velocity at each energy in bins of 0.005 meV, on up to eight randomly shifted k-meshes.", "BoltzTraP2 interpolated the bands from 260 k-points that symmetry leaves distinct, and misses further points near the edges by about 1 meV. The crystal's lattice planes lie up to 8.3 Å apart, so each k-point near a band edge was put on a line of 16 across the zone, at right angles to those planes. As a check, the sums were repeated with lines of half as many, with other random shifts. That changes the given tables of Seebeck coefficients and conductivities by 1% or less, with a coefficient's size taken as at least 86 μV/K and at most 500.", "The undoped crystal's own electrons and holes change the coefficient by 10 μV/K or more up to 10¹⁸ per cm³ at 900 K, and the second set's often at heavier doping and lower temperature too. Those values hang on the gap, and on giving electrons and holes the same relaxation time.", "The undoped values hang on the gap, and the coefficient above all on the assumption that electrons and holes have the same relaxation time. At 600 K they hold only for a perfect crystal, since a real one's defects can outnumber so few carriers. At 300 K so few carriers cross the gap that they aren't given.", "A null Seebeck coefficient at one doping is where the Fermi level would lie over 0.5 eV beyond the gap, which wasn't calculated.", "The remaining notes are on the crystal's structure and ground state.", "The crystal lies 26 meV per atom above another structure of this formula, one built by analogy with a form of Ca₄SiP₄, in space group P-43n.", "In r²SCAN, a gap as narrow as this crystal's is often half the real one, or less."]}, "run_times": {"this_property": ["r²SCAN+SOC single point with band energies, 4 runs (18 atoms, 54 k-points): from 23 s (bands at 18 k-points) to 53 s (bands at 51 k-points) on 16 vCPUs (Intel Xeon), summing to 2.2 min.", "Gaussian-process model of a hybrid's correction to the bands, 3 runs: 1 s each on 4 vCPUs (AMD EPYC), summing to 3 s.", "HSE06+SOC single point with band energies, 2 runs (18 atoms, 8 k-points, light settings): 3.6 min (bands at 12 k-points) and 4.8 min (bands at 18 k-points) on 16 vCPUs (Intel Xeon).", "r²SCAN+SOC single point with band energies, 2 runs (18 atoms, 54 k-points): 1.7 min (bands at 96 k-points) and 2.4 min (bands at 97 k-points) on 16 vCPUs (Intel Xeon).", "BoltzTraP2, band interpolation and Boltzmann transport, 2 runs (18 atoms, 12 bands): 14 s (260 irreducible k-points) and 15 s (170 irreducible k-points) on 4 vCPUs (AMD EPYC).", "BoltzTraP2, band interpolation and search for valleys (18 atoms, 12 bands, 73 irreducible k-points): 3 s on 4 vCPUs (AMD EPYC).", "Together these used 3.9 vCPU-hours."]}}